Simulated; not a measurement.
{"step": "NH2NH* → NHNH* + H*", "covered_by": "F*, 10 in the cell, or 9.8 a nm²", "face": "Ru(0001)", "about": "Part of a network of reactions for the thermal atomic layer deposition of Ru on itself. The slab was cut from the crystal at rev-vdW-DF2's lattice (a = 2.711, c = 4.276 Å), and is 6.4 Å thick, with its lowest 50% of atoms held. In rev-vdW-DF2's tests of this slab with Cl, CO and an adatom, a finer k-mesh than the energies' moved an energy of adsorption by up to 0.01 eV (0.5%), a wider cell (where the site was the same) by 0.01 eV (0.6%), and more held layers by 0.07 eV (3.3%), where the percentages are of those energies' mean size.", "method": "Plane-wave PAW DFT in our DFT code. rev-vdW-DF2 made the structures and vibrations, from starts that learned potentials proposed, and r²SCAN+rVV10, optB88-vdW and RPBE are single points on those structures. optB88-vdW is close kin to rev-vdW-DF2, so their agreement shows little. RPBE has no dispersion, so it binds large fragments too weakly, to the slab and to each other. A star marks what is adsorbed. Energies are electronic, with no zero-point energy unless they say so. PET-MAD ran with D3 dispersion. The slab is Ru64, with its lowest 32 atoms held, in a cell of 1.02 nm² by 22.5 Å, with a dipole correction. Its k-mesh is 2×2 shifted for structures and 3×3 shifted for energies, which are extrapolated from a Gaussian smearing of 0.2 eV. Each energy had a search for lower electronic states. rev-vdW-DF2's also tested for a magnet, and the other methods have spin only where it found one. In a bond or a structure the slab's atoms are marked (s) and the layer's (l), and z is from the slab's highest atom under the layer alone. Atoms count as bonded within 1.22 times the sum of their covalent radii plus 0.1 Å, and hollows of different stacking aren't told apart. Wavenumbers are with the slab held still, so by the reduced mass the stretch of a bond to one of its atoms is too low, by up to about half where that atom is much the lighter. The layer is held still too, so the stretch of a heavy atom's bond to one of its light atoms can be several times too low. The layer's copies are spectators, and whatever the equation names is added to them. Every structure has that same count, which stay whole on the slab but are arranged anew, and its energy is taken against the layer alone, as its own search arranged it, which needn't be the lowest way. What is added can squeeze the spectators into the rest of a small cell, which can cost more than on a wide face at this coverage. Only a metal atom that is added, bare or in a complex, may bond to spectators, and not if one of its ligands is their like. Any other bond to one counts as another species, and so as another step. Whether such a layer would form, or last at a process's temperature, isn't tested here. Each reactant and product is at its lowest found, in a cell of its own with the whole layer.", "the_layer_alone_in_rev-vdW-DF2": {"copies_by_their_bonds": {"F to 3 Ru": 6, "F to 1 Ru": 4}}, "search": "The learned potential PET-MAD began 18 scans and 40 guesses with the bonds half made, tried tops in 64 further arrangements of the spectators, and refined the lowest. DFT tried 3 of its lowest paths, and a lower one may exist. Moves between sites, of the spectators too, are taken to be faster than the step.", "known_errors": ["Against 15 barriers of small molecules on Ru, Rh, Ir and NiAl, derived from measurements (three are those of functionals that match molecular beams, one of them RPBE), the mean absolute error was 0.41 eV (46% of the mean size) in rev-vdW-DF2, 0.50 (55%) in r²SCAN+rVV10, 0.35 (39%) in optB88-vdW and 0.16 (18%) in RPBE. On average rev-vdW-DF2 put the 7 from the gas 0.56 eV (77%) too low, the 5 splittings on the surface 0.29 eV (31%) too low and the 3 recombinations 0.28 eV (22%) too high. In rev-vdW-DF2, 29 differences between them of over 0.2 eV (0.87 on average) were 58% off, and 86% had the right sign. So rev-vdW-DF2 missed our pass mark (0.2 eV and 25%, with differences under 50% off and 85% right in sign). RPBE met it. Trends between faces are barely tested. No measured case had a halogen, a precursor or a large ligand, or was on Mo or a silicide.", "That check is of clean faces. Among spectators only two values were checked, water's binding among O on Ru and CO's barrier to burning among O on Rh (with 0.44 of a layer, against the measured 0.5), and the mean absolute error was 0.18 eV (20% of the mean size) in rev-vdW-DF2, 0.33 (37%) in r²SCAN+rVV10, 0.18 (21%) in optB88-vdW and 0.27 (30%) in RPBE. These are too few for a pass.", "A lower arrangement may exist. A fragment that is no step's reactant has seldom had such a start.", "Of 161 random states and tops on covered faces, a search twice as long from another seed found one lower by over 0.1 eV for 29 (18%), by 1.12 eV at most, and only a higher one for 25. It found one for 1 of the 2 that had none.", "In 14 random cases with no spin in the narrower cells, VASP's r²SCAN+rVV10 gave the saddles' heights over their two ends within 0.008 eV of this program's on average (1.0% of their mean size), and 0.04 eV at worst."], "outcome": "The top is a saddle that was converged on DFT's forces, with a negative curvature along its mode. DFT relaxations from its two sides gave the structures before and after it. Those could stop at 0.05 eV/Å, so either may be a shelf and no true minimum.", "top_above_the_reactants_eV": {"covered": {"rev-vdW-DF2": 1.99, "r²SCAN+rVV10": 2.23, "optB88-vdW": 2.06, "RPBE": 1.96, "range": "0.27 eV, 13% of their mean size (0.24 eV without RPBE)"}, "clean": {"rev-vdW-DF2": 1.23, "r²SCAN+rVV10": 1.34, "optB88-vdW": 1.27, "RPBE": 1.29}}, "top_above_the_products_eV": {"covered": {"rev-vdW-DF2": 1.03, "r²SCAN+rVV10": 1.27, "optB88-vdW": 1.03, "RPBE": 0.89, "range": "0.38 eV, 36% of their mean size (0.24 eV without RPBE)"}, "clean": {"rev-vdW-DF2": 1.26, "r²SCAN+rVV10": 1.41, "optB88-vdW": 1.23, "RPBE": 1.24}}, "reaction_energy_eV": {"covered": {"rev-vdW-DF2": 0.96, "r²SCAN+rVV10": 0.95, "optB88-vdW": 1.03, "RPBE": 1.07, "range": "0.12 eV, 12% of their mean size (0.08 eV without RPBE)", "signs": "agree"}, "clean": {"rev-vdW-DF2": -0.03, "r²SCAN+rVV10": -0.07, "optB88-vdW": 0.04, "RPBE": 0.05}}, "rise_of_the_top_from_the_clean_face_eV": {"rev-vdW-DF2": 0.19, "r²SCAN+rVV10": 0.29, "optB88-vdW": 0.17, "RPBE": 0.28, "range": "0.12 eV, 52% of their mean size (0.12 eV without RPBE)", "signs": "agree"}, "rates": {"about": "By transition-state theory, at kT/h over the highest in free energy of the top and the two sides, with no tunnelling, diffusion or count of equivalent paths. Where two fragments meet, a constant is per site, and is to be multiplied by both coverages. The adsorbate's atoms vibrate harmonically on a rigid slab, with imaginary modes and those under 50 cm⁻¹ raised to that, which understates the entropy of what is loosely bound. They leave out the layer's own vibrations and the entropy of its arrangements.", "°C": [200, 300, 400], "forward": {"rev-vdW-DF2_zero_point_change_to_the_top_eV": -0.26, "rev-vdW-DF2_prefactor_over_the_top_at_300_°C_per_s": "2.8e+13", "log10_rate_constant_per_s": {"rev-vdW-DF2": [-5.2, -1.8, 0.6], "r²SCAN+rVV10": [-7.7, -3.9, -1.2], "optB88-vdW": [-5.9, -2.4, 0.1], "RPBE": [-4.8, -1.5, 0.8], "range": [2.9, 2.4, 2.0], "range_without_RPBE": [2.5, 2.1, 1.8]}}, "backward": {"rev-vdW-DF2_zero_point_change_to_the_top_eV": -0.07, "rev-vdW-DF2_prefactor_over_the_top_at_300_°C_per_s": "2.0e+13", "log10_rate_constant_per_s": {"rev-vdW-DF2": [2.9, 4.8, 6.1], "r²SCAN+rVV10": [0.4, 2.7, 4.3], "optB88-vdW": [2.9, 4.8, 6.2], "RPBE": [4.5, 6.1, 7.2], "range": [4.1, 3.4, 2.9], "range_without_RPBE": [2.5, 2.1, 1.9]}}}, "in_rev-vdW-DF2": {"apart": {"NH2NH*": "N to 2 Ru; N to 1 Ru", "H*": "H to 3 Ru", "NHNH*": "N to 2 Ru (×2)"}, "along_the_path": {"before": {"eV_against_the_top_on_the_structures_mesh": -2.01, "parting_N3–H5_Å": 1.04, "bonded": "N to 2 Ru; N to 1 Ru"}, "top": {"eV_against_the_top_on_the_structures_mesh": 0.0, "parting_N3–H5_Å": 1.58, "bonded": "N to 2 Ru; N to 1 Ru; H to 1 Ru"}, "after": {"eV_against_the_top_on_the_structures_mesh": -1.03, "parting_N3–H5_Å": 2.59, "bonded": "N to 2 Ru; N to 1 Ru; H to 3 Ru"}}, "at_the_top": {"bonds_to_the_slab_Å": {"N1–Ru(s)": [2.08, 2.12], "N3–Ru(s)": [2.03], "H5–Ru(s)": [1.73]}, "own_bonds_Å": {"N1–H2": 1.04, "N1–N3": 1.35, "N3–H4": 1.03}, "bader_charge_e": -0.05, "bader_charges_e": {"N1": -0.59, "H2": 0.46, "N3": -0.55, "H4": 0.46, "H5": 0.16}, "work_function_eV": {"the_layer_alone": 7.27, "with_it": 6.67}, "wavenumbers_cm-1": "1167i 215 246 298 345 459 505 558 798 1116 1166 1291 1450 3192 3321", "to_the_nearest_spectators_Å": ["H5–F(l) 1.94", "H2–F(l) 2.08", "H4–F(l) 2.32"], "structure_Å": "N1 0.00 0.00 1.61; H2 0.03 -0.67 2.40; N3 0.11 1.31 1.89; H4 0.68 1.60 2.69; H5 -1.06 2.20 1.29; Ru(s) -1.34 -0.34 0.06; Ru(s) 1.40 -0.36 0.06; Ru(s) 0.08 2.06 0.00; F(l) -2.88 1.94 1.92; F(l) 0.04 -2.70 1.92; F(l) 2.83 2.02 1.91"}}, "run_times": ["a search for a fragment's layers with the learned potential PET-MAD (88 atoms): 1,569 s on 16 vCPUs (AMD EPYC).", "anneals by molecular dynamics, and relaxations with a learned potential, and not DFT (74 atoms): 100 s on one shared H100.", "relaxations with a learned potential, and not DFT (74 atoms): 1 s on one shared H100.", "rev-vdW-DF2 relaxation of a slab in our DFT code, 4 runs (74 atoms): 46 to 102 s each on 16 vCPUs (AMD EPYC).", "rev-vdW-DF2 single point on a slab in our DFT code, with a search for lower electronic states, 3 runs (74 to 79 atoms): 87 to 263 s each on 16 vCPUs (AMD EPYC, Intel Xeon).", "a search for a fragment's poses with the learned potential PET-MAD (69 atoms): 149 s on 16 vCPUs (AMD EPYC).", "a search for a step's saddles with the learned potential PET-MAD, 2 runs (69 to 79 atoms): 727 to 1,582 s each on 16 vCPUs (AMD EPYC).", "a search for a fragment's poses among spectators with the learned potential PET-MAD (79 atoms): 253 s on 16 vCPUs (Intel Xeon).", "rev-vdW-DF2 search for a saddle and its ends in our DFT code, with the learned potential PET-MAD choosing the steps (79 atoms): 2,547 s on 16 vCPUs (Intel Xeon).", "r²SCAN+rVV10 single point on a slab in our DFT code, with a search for lower electronic states, 2 runs (74 to 79 atoms): 110 to 125 s each on 16 vCPUs (AMD EPYC).", "optB88-vdW single point on a slab in our DFT code, with a search for lower electronic states, 2 runs (74 to 79 atoms): 39 to 57 s each on 16 vCPUs (AMD EPYC, Intel Xeon).", "RPBE single point on a slab in our DFT code, with a search for lower electronic states, 2 runs (74 to 79 atoms): 26 to 57 s each on 16 vCPUs (AMD EPYC).", "rev-vdW-DF2 force constants of an adsorbate by finite differences in our DFT code (79 atoms): 884 s on 16 vCPUs (Intel Xeon)."]}